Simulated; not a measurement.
{"material": "amorphous SiO₂/largely crystalline HfO₂ with an oxide layer of 50% Bi and 50% Ge", "family": "dipole layers between amorphous silica and largely crystalline hafnia", "design": {"dopant": "Ge", "codopant": "Bi", "share": 50}, "added_cations_1e14_per_cm2": {"Bi": 3.63, "Ge": 3.63}, "method": "Learned potentials made this structure. NEP89 quenched the two films, and PET-MAD relaxed them, and then, with every mass set to 25 u, melted the middle of the stack at 5000 K, held it at 3200 K for 4.5 ps, cooled it to 1400 K in 9 ps and then to 100 K, and relaxed it. r²SCAN at 500 eV (PAW, Γ point, dipole correction) then relaxed it for up to 12 steps, towards 0.12 eV/Å. Atoms tagged 0 stayed where the potentials put them, and those tagged 2 moved as one body. The undoped stacks' and crystalline oxides' values were calculated beforehand in the DFT code, with the same PAW files. A threshold shift is the vacuum step of a blank, which is the same stack with a layer of HfO₂, less this stack's.", "check_against_measurements": "This method missed its check: for six elements, differences between mean shifts were 0.32 V off, where 0.25 was allowed and predicting no change gives 0.44. That supports a large change's direction, and not its size. The other quantities are unchecked. No measured shift was compared for Bi. No measured shift was compared for Ge.", "limits": "There is no silicon channel, gate metal or fixed charge, and the layer was put at the interface by hand. The potentials have no explicit long-range electrostatics. PET-MAD's energies favour large dipoles more than r²SCAN's do, so it probably exaggerates differences between layers. The slab's free faces can set its gap. The melt's height is fixed by an assumed volume for each oxide, which the added thickness mostly repeats.", "note": "This is one small glass. Its step scatters from glass to glass by 0.6 to 1.2 V, depending on the layer, so only the mean of many is a prediction. A state's shares are as the DFT code divides it among the atoms, and another division would give other shares.", "zero_of_the_shifts": "The blank only adds HfO₂ to HfO₂, which should shift nothing, yet its vacuum step lies 0.26 ± 0.05 V from that of the stack with no layer, for an unknown cause. So the zero of these shifts is unsure by about that much, and those from the blank were mostly more negative than the measured ones.", "threshold_shift_of_all_cells_V": {"mean": -0.493, "standard_error": 0.067, "cells": 128, "mean_from_the_stack_with_no_layer": -0.228}, "r2SCAN": {"vacuum_step_hafnia_less_silica_eV": -1.243, "slab_gap_eV": 3.789, "highest_filled_state_shares": {"O": 0.86, "Si": 0.0, "Hf": 0.01, "Bi": 0.11, "Ge": 0.02}, "lowest_empty_state_shares": {"O": 0.41, "Si": 0.0, "Hf": 0.12, "Bi": 0.45, "Ge": 0.02}, "threshold_shift_V": 0.236, "largest_force_left_eV_per_angstrom": 0.253, "dopants": {"Bi": {"effective_coordination_number": 3.85, "oxygen_bond_angstrom": 2.244, "share_of_its_oxygens_on_Si": 0.19, "share_of_its_oxygens_on_Hf": 0.69}, "Ge": {"effective_coordination_number": 4.24, "oxygen_bond_angstrom": 1.791, "share_of_its_oxygens_on_Si": 0.29, "share_of_its_oxygens_on_Hf": 0.53}}, "Si_O_Si_bridges": 44, "oxygens_on_one_Si": 8, "O_O_bonds": 0}, "structure_from_the_learned_potentials": {"cell_angstrom": [10.5, 10.5, 29.0], "elements": "O Si O Si O O O O O O Si O Si O O O O Si O Si O O O Si O O Si O O O O Si Si Si O O Si O Si O O O O O O O Si Si Si O Si O Si Si O Si O O O O Si O Si Si O O O O O O Si O O Hf O O Hf Hf Hf Hf O Hf O O Hf O Hf Hf Hf Hf O Hf O O O Hf O O Hf Hf O O O O O O O O O O O Hf Hf O O O O O Hf O Hf Hf O Hf Hf O O O Hf O O O O O O O Hf O O O O O O O O O O O Bi O O O Bi O Bi Ge O Ge O Ge O O Ge O O Bi", "tags": "0111001110100100101001000110011000001110001100011101000001111011111110112112122221121222211112211221122221221212112122212112111222211211111212111111111111111111111111", "positions_angstrom": [[3.092, 1.121, 7.408], [10.33, 8.739, 11.467], [5.454, 6.129, 9.433], [6.461, 7.161, 10.216], [2.183, 6.984, 5.616], [3.866, 6.94, 7.657], [1.638, 2.245, 9.369], [10.234, 7.907, 10.06], [5.027, 0.636, 14.909], [9.058, 6.115, 8.326], [6.141, 0.695, 13.72], [5.565, 9.463, 7.249], [1.804, 0.98, 8.373], [0.478, 5.368, 9.937], [3.583, 2.873, 5.594], [0.832, 9.074, 6.255], [9.092, 1.449, 9.754], [8.568, 6.41, 6.815], [2.003, 10.129, 9.252], [7.041, 9.083, 7.811], [3.903, 4.361, 7.891], [9.328, 10.002, 11.466], [1.005, 6.893, 7.928], [4.42, 4.039, 6.376], [9.868, 6.897, 5.926], [5.873, 7.604, 11.672], [6.981, 2.721, 11.914], [9.535, 0.22, 5.247], [8.294, 2.97, 7.876], [0.382, 1.674, 11.67], [5.92, 2.15, 12.973], [8.001, 0.454, 5.78], [0.483, 0.132, 5.982], [3.167, 1.306, 5.802], [6.786, 10.088, 5.042], [8.024, 4.979, 6.193], [1.757, 5.25, 10.906], [7.819, 6.39, 10.71], [8.376, 5.064, 11.446], [7.524, 7.674, 7.057], [7.779, 2.079, 5.601], [0.487, 0.898, 7.428], [6.876, 8.53, 9.352], [9.562, 5.321, 12.526], [7.997, 10.326, 7.309], [5.934, 3.531, 6.583], [3.774, 6.914, 6.013], [8.204, 2.776, 9.474], [1.728, 2.25, 10.994], [7.61, 0.391, 14.283], [7.532, 3.424, 6.525], [4.416, 8.45, 13.751], [3.947, 5.738, 8.764], [5.308, 9.598, 5.652], [4.627, 8.132, 5.301], [0.841, 7.464, 6.404], [4.285, 0.281, 5.235], [6.759, 2.567, 10.273], [2.341, 1.488, 16.516], [1.323, 9.27, 11.787], [9.418, 1.102, 11.303], [4.343, 5.45, 5.548], [10.405, 6.609, 9.089], [5.013, 8.827, 12.296], [8.849, 4.025, 10.283], [1.528, 6.235, 12.149], [2.016, 3.757, 11.459], [3.003, 5.749, 10.032], [8.363, 1.906, 12.213], [1.712, 0.873, 5.17], [0.179, 6.388, 13.067], [6.797, 5.143, 16.562], [3.696, 3.094, 21.952], [6.437, 8.34, 18.523], [2.762, 3.267, 18.314], [8.896, 8.34, 23.906], [1.439, 8.388, 18.4], [10.193, 3.089, 23.534], [2.282, 8.342, 22.433], [4.945, 3.09, 23.536], [6.417, 10.09, 22.144], [6.592, 1.295, 18.575], [0.155, 10.05, 18.124], [8.945, 6.589, 21.948], [9.277, 9.987, 19.771], [8.896, 1.342, 23.906], [10.193, 6.589, 23.534], [10.194, 10.089, 23.535], [7.53, 1.34, 22.431], [1.306, 4.811, 18.579], [2.56, 8.382, 20.273], [4.02, 3.06, 19.895], [5.11, 1.335, 20.12], [8.945, 10.088, 21.949], [3.647, 8.343, 23.91], [6.47, 4.865, 18.606], [10.2, 6.124, 17.861], [3.647, 4.846, 23.91], [2.281, 4.843, 22.435], [3.903, 6.584, 19.876], [8.358, 7.051, 15.485], [0.837, 4.84, 23.956], [3.647, 1.343, 23.909], [8.897, 4.841, 23.907], [1.168, 6.592, 22.145], [2.406, 6.538, 18.513], [8.947, 3.09, 21.948], [6.09, 8.339, 23.954], [10.34, 1.266, 19.938], [6.418, 3.089, 22.145], [7.664, 1.582, 16.778], [4.944, 10.089, 23.535], [1.363, 1.216, 18.291], [7.811, 8.283, 20.258], [6.089, 1.339, 23.957], [1.817, 4.767, 16.497], [1.168, 3.09, 22.147], [1.168, 10.092, 22.146], [7.531, 4.84, 22.431], [7.82, 1.366, 20.205], [2.28, 1.341, 22.435], [9.161, 6.533, 19.829], [10.365, 8.187, 19.786], [7.53, 8.34, 22.431], [3.96, 10.122, 19.842], [5.045, 4.805, 20.104], [5.381, 10.183, 18.227], [3.696, 10.091, 21.951], [4.944, 6.589, 23.534], [6.417, 6.589, 22.144], [3.696, 6.593, 21.95], [10.361, 4.828, 20.084], [7.902, 9.939, 18.29], [0.839, 8.34, 23.958], [5.461, 3.041, 18.245], [2.532, 1.341, 20.124], [9.343, 3.037, 19.929], [7.76, 4.909, 20.29], [2.53, 4.782, 20.323], [0.839, 1.339, 23.958], [5.906, 10.151, 12.491], [6.089, 4.839, 23.956], [5.075, 8.388, 20.03], [2.682, 9.983, 18.263], [9.254, 4.307, 15.981], [5.305, 6.565, 18.381], [1.724, 7.91, 16.435], [7.849, 6.637, 18.251], [8.75, 10.37, 15.929], [8.124, 3.377, 18.341], [10.103, 1.524, 16.13], [7.162, 4.309, 12.238], [4.125, 9.389, 15.677], [9.984, 7.825, 12.755], [6.171, 6.574, 15.087], [9.114, 2.804, 16.845], [0.126, 3.035, 18.158], [2.097, 6.355, 15.67], [3.958, 9.072, 11.082], [2.575, 10.052, 10.9], [5.931, 8.318, 16.369], [0.706, 6.22, 14.564], [8.75, 5.877, 16.678], [3.786, 6.194, 15.34], [2.898, 1.201, 11.435], [3.4, 3.207, 16.255]]}, "structure_after_r2SCAN": {"cell_angstrom": [10.5, 10.5, 29.0], "elements": "O Si O Si O O O O O O Si O Si O O O O Si O Si O O O Si O O Si O O O O Si Si Si O O Si O Si O O O O O O O Si Si Si O Si O Si Si O Si O O O O Si O Si Si O O O O O O Si O O Hf O O Hf Hf Hf Hf O Hf O O Hf O Hf Hf Hf Hf O Hf O O O Hf O O Hf Hf O O O O O O O O O O O Hf Hf O O O O O Hf O Hf Hf O Hf Hf O O O Hf O O O O O O O Hf O O O O O O O O O O O Bi O O O Bi O Bi Ge O Ge O Ge O O Ge O O Bi", "tags": "0111001110100100101001000110011000001110001100011101000001111011111110112112122221121222211112211221122221221212112122212112111222211211111212111111111111111111111111", "positions_angstrom": [[3.092, 1.121, 7.408], [10.258, 8.654, 11.49], [5.46, 6.098, 9.382], [6.44, 7.139, 10.17], [2.183, 6.984, 5.616], [3.866, 6.94, 7.657], [1.636, 2.224, 9.383], [10.229, 7.808, 10.096], [4.672, 0.416, 14.766], [9.058, 6.115, 8.326], [5.753, 0.443, 13.544], [5.565, 9.463, 7.249], [1.804, 0.98, 8.373], [0.496, 5.262, 9.872], [3.583, 2.873, 5.594], [0.832, 9.074, 6.255], [9.072, 1.376, 9.75], [8.568, 6.41, 6.815], [1.921, 10.094, 9.206], [7.041, 9.083, 7.811], [3.903, 4.361, 7.891], [9.247, 9.912, 11.454], [1.005, 6.893, 7.928], [4.42, 4.039, 6.376], [9.868, 6.897, 5.926], [5.794, 7.557, 11.598], [6.91, 2.56, 11.901], [9.535, 0.22, 5.247], [8.294, 2.97, 7.876], [0.333, 1.604, 11.662], [5.83, 1.974, 12.936], [8.001, 0.454, 5.78], [0.483, 0.132, 5.982], [3.167, 1.306, 5.802], [6.786, 10.088, 5.042], [8.024, 4.979, 6.193], [1.747, 5.16, 10.888], [7.75, 6.33, 10.696], [8.231, 4.959, 11.385], [7.524, 7.674, 7.057], [7.779, 2.079, 5.601], [0.487, 0.898, 7.428], [6.876, 8.517, 9.346], [9.438, 5.186, 12.419], [7.997, 10.326, 7.309], [5.934, 3.531, 6.583], [3.774, 6.914, 6.013], [8.162, 2.679, 9.453], [1.698, 2.164, 11.006], [7.152, -0.245, 13.918], [7.532, 3.424, 6.525], [4.167, 8.114, 13.575], [3.947, 5.738, 8.764], [5.308, 9.598, 5.652], [4.627, 8.132, 5.301], [0.841, 7.464, 6.404], [4.285, 0.281, 5.235], [6.729, 2.4, 10.254], [1.886, 0.791, 15.939], [1.211, 9.266, 11.83], [9.373, 1.013, 11.302], [4.343, 5.45, 5.548], [10.421, 6.547, 9.084], [4.703, 8.606, 12.136], [8.754, 3.961, 10.23], [1.419, 6.132, 12.128], [2.007, 3.672, 11.481], [3.017, 5.683, 10.052], [8.312, 1.793, 12.238], [1.712, 0.873, 5.17], [0.025, 6.227, 12.991], [6.326, 4.582, 16.157], [3.146, 2.442, 21.565], [5.869, 7.692, 18.153], [2.084, 2.426, 17.914], [8.346, 7.688, 23.519], [0.936, 7.805, 18.082], [9.643, 2.437, 23.147], [1.732, 7.69, 22.046], [4.395, 2.438, 23.149], [5.866, 9.438, 21.757], [6.03, 0.696, 18.17], [-0.463, 9.282, 17.623], [8.395, 5.937, 21.562], [8.717, 9.314, 19.369], [8.346, 0.69, 23.519], [9.643, 5.937, 23.147], [9.644, 9.437, 23.148], [6.98, 0.688, 22.044], [0.744, 4.116, 18.196], [2.002, 7.803, 19.881], [3.376, 2.387, 19.508], [4.602, 0.74, 19.702], [8.395, 9.436, 21.562], [3.097, 7.69, 23.523], [5.902, 4.248, 18.2], [9.581, 5.38, 17.461], [3.096, 4.194, 23.523], [1.73, 4.191, 22.048], [3.344, 5.94, 19.488], [7.936, 6.502, 15.134], [0.287, 4.188, 23.57], [3.096, 0.691, 23.522], [8.346, 4.189, 23.52], [0.618, 5.94, 21.758], [1.733, 5.896, 18.272], [8.397, 2.438, 21.561], [5.54, 7.687, 23.567], [9.782, 0.599, 19.394], [5.868, 2.437, 21.758], [7.147, 0.93, 16.346], [4.394, 9.437, 23.148], [0.638, 0.576, 17.53], [7.253, 7.675, 19.882], [5.539, 0.687, 23.57], [1.535, 4.211, 16.221], [0.617, 2.438, 21.76], [0.618, 9.44, 21.759], [6.981, 4.188, 22.044], [7.267, 0.731, 19.809], [1.73, 0.689, 22.048], [8.604, 5.864, 19.434], [9.801, 7.523, 19.4], [6.98, 7.688, 22.044], [3.365, 9.571, 19.478], [4.465, 4.15, 19.668], [4.764, 9.612, 17.79], [3.146, 9.439, 21.564], [4.394, 5.937, 23.148], [5.867, 5.937, 21.757], [3.146, 5.941, 21.563], [9.793, 4.154, 19.712], [7.305, 9.333, 17.898], [0.288, 7.688, 23.571], [4.812, 2.418, 17.75], [2.045, 0.712, 19.918], [8.766, 2.367, 19.535], [7.182, 4.258, 19.889], [1.97, 4.061, 19.921], [0.288, 0.687, 23.571], [5.24, 10.108, 12.258], [5.539, 4.187, 23.569], [4.481, 7.775, 19.609], [2.049, 9.502, 17.921], [8.694, 3.61, 15.51], [4.695, 5.927, 17.961], [1.731, 7.373, 16.224], [7.252, 6.033, 17.916], [8.185, 9.612, 15.616], [7.498, 2.694, 17.952], [9.618, 0.794, 15.942], [7.031, 4.172, 12.172], [3.691, 9.103, 15.51], [9.903, 7.714, 12.761], [5.637, 6.113, 14.671], [8.534, 2.16, 16.45], [-0.511, 2.452, 17.711], [1.891, 5.795, 15.456], [3.656, 8.698, 10.892], [2.465, 9.929, 10.847], [5.448, 7.783, 16.058], [0.419, 5.875, 14.491], [8.182, 5.202, 16.234], [3.491, 5.487, 14.914], [2.836, 1.063, 11.415], [3.044, 2.511, 15.901]]}, "run_times": ["melt and quench of 2 cells with the learned potential PET-MAD, 64 runs (166 atoms): 2,166 to 7,622 s each on 4 vCPUs (AMD EPYC, Intel Xeon).", "r²SCAN relaxation, 128 runs (166 atoms): 136 to 1,329 s each on 16 vCPUs (AMD EPYC, Intel Xeon).", "HSE06 single point, 4 runs (166 atoms): 404 to 640 s each on 16 vCPUs (AMD EPYC, Intel Xeon)."]}